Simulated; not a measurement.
{"material": "amorphous SiO₂/largely crystalline HfO₂ with an oxide layer of 50% Pr and 50% W", "family": "dipole layers between amorphous silica and largely crystalline hafnia", "design": {"dopant": "Pr", "codopant": "W", "share": 50}, "added_cations_1e14_per_cm2": {"Pr": 3.63, "W": 3.63}, "method": "Learned potentials made this structure. NEP89 quenched the two films, and PET-MAD relaxed them, and then, with every mass set to 25 u, melted the middle of the stack at 5000 K, held it at 3200 K for 4.5 ps, cooled it to 1400 K in 9 ps and then to 100 K, and relaxed it. r²SCAN in our DFT code at 500 eV (PAW, Γ point, dipole correction) then relaxed it for up to 12 steps, towards 0.12 eV/Å. Atoms tagged 0 stayed where the potentials put them, and those tagged 2 moved as one body. The undoped stacks' and crystalline oxides' values were calculated beforehand in our DFT code, with the same PAW files. A threshold shift is the vacuum step of a blank, which is the same stack with a layer of HfO₂, less this stack's. The learned potential is poor for open 4f shells, so it melted La in place of Pr, and only the DFT relaxation tells the two apart. There Pr is trivalent, with its 4f electrons held in the core, so their levels are left out of the gap.", "check_against_measurements": "This method missed its check: for six elements, differences between mean shifts were 0.32 V off, where 0.25 was allowed and predicting no change gives 0.44. That supports a large change's direction, and not its size. The other quantities are unchecked. No measured shift was compared for Pr. No measured shift was compared for W.", "limits": "There is no silicon channel, gate metal or fixed charge, and the layer was put at the interface by hand. The potentials have no explicit long-range electrostatics. PET-MAD's energies favour large dipoles more than r²SCAN's do, so it probably exaggerates differences between layers. The slab's free faces can set its gap. The melt's height is fixed by an assumed volume for each oxide, which the added thickness mostly repeats.", "note": "This is one small glass. Its step scatters from glass to glass by 0.6 to 1.2 V, depending on the layer, so only the mean of many is a prediction. A state's shares are as our DFT code divides it among the atoms, and another division would give other shares.", "caution": "Some of these results are doubtful; see the notes after them.", "zero_of_the_shifts": "The blank only adds HfO₂ to HfO₂, which should shift nothing, yet its vacuum step lies 0.26 ± 0.05 V from that of the stack with no layer, for an unknown cause. So the zero of these shifts is unsure by about that much, and those from the blank were mostly more negative than the measured ones.", "threshold_shift_of_all_cells_V": {"mean": -0.408, "standard_error": 0.081, "cells": 127, "mean_from_the_stack_with_no_layer": -0.145}, "r2SCAN": {"vacuum_step_hafnia_less_silica_eV": -2.013, "slab_gap_eV": 3.423, "highest_filled_state_shares": {"Si": 0.02, "O": 0.94, "Hf": 0.03, "W": 0.0, "Pr": 0.01}, "lowest_empty_state_shares": {"Si": 0.0, "O": 0.39, "Hf": 0.04, "W": 0.56, "Pr": 0.01}, "threshold_shift_V": 0.64, "largest_force_left_eV_per_angstrom": 0.071, "dopants": {"Pr": {"effective_coordination_number": 6.03, "oxygen_bond_angstrom": 2.464, "share_of_its_oxygens_on_Si": 0.14, "share_of_its_oxygens_on_Hf": 0.57}, "W": {"effective_coordination_number": 4.07, "oxygen_bond_angstrom": 1.803, "share_of_its_oxygens_on_Si": 0.06, "share_of_its_oxygens_on_Hf": 0.47}}, "Si_O_Si_bridges": 46, "oxygens_on_one_Si": 4, "O_O_bonds": 0}, "structure_from_the_learned_potentials": {"cell_angstrom": [10.5, 10.5, 30.0], "elements": "Si Si Si O Si O Si O O O O Si Si Si Si O O Si O Si Si O O Si O Si O O Si O O Si O Si O Si Si O Si Si Si O O O O O O O O Si O O O O Si O O O O O O O O O O O O O O O O O O Hf Hf O O O O O O O O O Hf O O O O O O O O Hf O O O Hf O Hf O O Hf O Hf Hf Hf O O O Hf O O Hf Hf O O Hf O O Hf Hf O O O Hf Hf O O Hf Hf O Hf O O O O Hf Hf O O Hf O O O O O W W Pr O W O O Pr O O Pr O O Pr O O O O O O O W O", "tags": "10111100011101110101110110100110100001000111000001010100100100000101011121111211211122212221211122121122112222222211222211212111121121211212122111111111111111111111111111", "positions_angstrom": [[2.819, 6.65, 11.409], [4.583, 10.281, 6.12], [5.656, 6.038, 11.063], [0.524, 10.339, 11.926], [8.375, 9.042, 13.18], [8.295, 3.816, 10.09], [7.96, 3.932, 8.506], [3.571, 0.845, 5.362], [2.392, 4.998, 7.624], [1.96, 2.424, 11.957], [5.868, 6.84, 9.679], [8.516, 6.38, 11.913], [2.43, 1.911, 5.879], [3.109, 1.33, 11.464], [4.536, 3.279, 10.298], [2.917, 0.891, 9.893], [4.439, 0.126, 7.723], [1.811, 3.887, 11.188], [9.932, 1.533, 7.379], [9.423, 3.682, 11.262], [9.762, 10.144, 10.817], [4.373, 6.594, 11.859], [4.771, 2.489, 8.901], [1.822, 9.475, 12.588], [5.526, 4.458, 10.7], [3.667, 1.329, 8.525], [3.005, 6.618, 9.791], [2.744, 3.464, 5.451], [8.448, 7.494, 6.677], [8.983, 7.536, 12.947], [3.103, 10.434, 12.257], [3.612, 7.319, 6.408], [2.054, 5.309, 11.974], [7.721, 10.218, 5.939], [0.664, 5.128, 5.759], [2.115, 6.365, 8.456], [6.062, 6.389, 8.146], [9.469, 2.384, 12.178], [2.249, 4.91, 6.0], [8.604, 1.15, 8.232], [9.87, 1.815, 5.775], [3.022, 3.849, 10.118], [10.378, 8.864, 10.041], [8.857, 6.784, 10.376], [9.361, 3.34, 5.438], [0.924, 1.578, 5.31], [7.606, 2.42, 8.047], [9.434, 7.773, 7.955], [8.337, 8.736, 5.637], [9.959, 7.444, 9.405], [4.711, 6.505, 7.286], [4.506, 2.17, 11.507], [7.852, 10.403, 7.552], [8.479, 9.822, 11.756], [9.651, 4.77, 6.181], [9.295, 4.494, 7.754], [0.651, 6.405, 9.142], [6.132, 10.405, 5.594], [3.072, 6.178, 5.351], [9.217, 4.979, 12.247], [4.128, 8.732, 5.821], [7.008, 7.414, 7.371], [8.808, 6.131, 5.847], [6.715, 4.896, 8.136], [2.352, 7.602, 7.417], [9.183, 9.77, 14.352], [8.712, 0.802, 5.196], [2.064, 7.986, 11.969], [2.51, 1.845, 7.506], [9.215, 0.729, 9.715], [6.911, 6.241, 12.041], [0.363, 3.886, 10.514], [8.541, 1.661, 24.731], [1.141, 5.559, 18.903], [6.404, 0.019, 20.897], [10.237, 8.776, 21.253], [4.362, 7.09, 14.376], [8.511, 3.412, 22.777], [0.565, 2.664, 18.867], [8.096, 3.949, 19.657], [0.857, 8.647, 24.804], [7.606, 8.969, 20.462], [5.637, 0.136, 18.913], [1.694, 4.803, 16.914], [4.666, 5.149, 23.261], [8.545, 8.653, 24.74], [8.508, 10.4, 22.785], [0.004, 6.476, 15.502], [5.786, 3.402, 22.964], [3.296, 1.654, 24.743], [8.514, 6.911, 22.775], [5.123, 8.697, 21.064], [0.541, 6.906, 22.975], [2.855, 0.27, 15.61], [5.872, 3.907, 14.576], [0.456, 4.824, 20.659], [3.297, 8.644, 24.731], [7.255, 6.902, 24.357], [5.242, 1.701, 21.295], [9.921, 5.157, 23.262], [2.993, 1.838, 17.032], [2.493, 8.898, 20.532], [7.25, 3.407, 24.357], [3.262, 6.883, 22.783], [9.19, 3.052, 18.287], [1.13, 10.246, 20.95], [9.921, 8.652, 23.274], [3.256, 10.406, 22.786], [3.257, 3.394, 22.777], [3.295, 5.14, 24.737], [9.922, 1.655, 23.269], [0.855, 1.655, 24.799], [0.852, 5.155, 24.795], [7.253, 10.404, 24.365], [6.626, 7.158, 20.805], [5.64, 5.127, 20.962], [0.534, 3.405, 22.978], [2.006, 10.4, 24.374], [6.106, 8.65, 24.789], [0.535, 10.402, 22.991], [6.748, 3.2, 20.92], [4.44, 5.12, 19.098], [6.1, 5.153, 24.786], [5.574, 1.667, 16.465], [8.542, 5.161, 24.728], [1.448, 3.063, 20.811], [3.761, 8.495, 19.209], [8.563, 4.894, 15.04], [2.769, 4.153, 19.613], [2.005, 6.897, 24.368], [1.659, 0.967, 18.225], [0.903, 0.359, 16.332], [4.665, 1.654, 23.267], [8.25, 6.682, 19.752], [6.103, 1.66, 24.79], [3.017, 6.633, 18.915], [5.583, 7.014, 19.085], [4.673, 8.648, 23.264], [9.393, 8.434, 19.437], [5.781, 10.404, 22.98], [2.787, 1.756, 14.44], [2.005, 3.401, 24.366], [5.787, 6.899, 22.966], [0.412, 7.342, 18.704], [5.629, 3.023, 19.088], [0.095, 1.623, 21.302], [9.885, 2.984, 16.24], [6.274, 1.629, 18.053], [0.178, 4.729, 15.858], [10.379, 8.731, 16.139], [1.002, 3.989, 14.463], [7.448, 3.501, 15.251], [1.684, 9.52, 14.202], [9.81, 4.986, 17.775], [7.556, 6.187, 17.612], [4.604, 9.727, 15.3], [8.037, 1.307, 17.848], [10.464, 1.621, 14.046], [6.759, 8.822, 13.471], [8.03, 2.009, 14.546], [3.592, 3.656, 15.633], [7.329, 3.591, 17.092], [0.229, 10.167, 19.091], [8.657, 8.336, 17.542], [6.41, 7.621, 16.111], [4.807, 4.872, 17.244], [7.641, 1.474, 20.446], [2.953, 9.712, 17.817], [5.523, 8.29, 14.767], [2.357, 1.241, 20.115]]}, "structure_after_r2SCAN": {"cell_angstrom": [10.5, 10.5, 30.0], "elements": "Si Si Si O Si O Si O O O O Si Si Si Si O O Si O Si Si O O Si O Si O O Si O O Si O Si O Si Si O Si Si Si O O O O O O O O Si O O O O Si O O O O O O O O O O O O O O O O O O Hf Hf O O O O O O O O O Hf O O O O O O O O Hf O O O Hf O Hf O O Hf O Hf Hf Hf O O O Hf O O Hf Hf O O Hf O O Hf Hf O O O Hf Hf O O Hf Hf O Hf O O O O Hf Hf O O Hf O O O O O W W Pr O W O O Pr O O Pr O O Pr O O O O O O O W O", "tags": "10111100011101110101110110100110100001000111000001010100100100000101011121111211211122212221211122121122112222222211222211212111121121211212122111111111111111111111111111", "positions_angstrom": [[2.783, 6.665, 11.404], [4.583, 10.281, 6.12], [5.618, 6.014, 11.051], [0.419, 10.336, 11.966], [8.204, 9.066, 13.153], [8.264, 3.856, 10.089], [7.96, 3.932, 8.506], [3.571, 0.845, 5.362], [2.392, 4.998, 7.624], [1.928, 2.441, 11.902], [5.846, 6.831, 9.677], [8.467, 6.394, 11.902], [2.43, 1.911, 5.879], [3.048, 1.321, 11.453], [4.508, 3.266, 10.302], [2.915, 0.857, 9.884], [4.439, 0.126, 7.723], [1.782, 3.898, 11.152], [9.932, 1.533, 7.379], [9.392, 3.712, 11.256], [9.689, 10.151, 10.83], [4.337, 6.56, 11.851], [4.771, 2.489, 8.901], [1.715, 9.47, 12.603], [5.509, 4.434, 10.699], [3.667, 1.329, 8.525], [2.997, 6.623, 9.789], [2.744, 3.464, 5.451], [8.448, 7.494, 6.677], [8.858, 7.584, 12.931], [2.996, 10.453, 12.304], [3.612, 7.319, 6.408], [2.015, 5.316, 11.958], [7.721, 10.218, 5.939], [0.664, 5.128, 5.759], [2.115, 6.365, 8.456], [6.062, 6.389, 8.146], [9.37, 2.399, 12.135], [2.249, 4.91, 6.0], [8.604, 1.15, 8.232], [9.87, 1.815, 5.775], [3.006, 3.863, 10.095], [10.317, 8.875, 10.06], [8.827, 6.784, 10.366], [9.361, 3.34, 5.438], [0.924, 1.578, 5.31], [7.606, 2.42, 8.047], [9.434, 7.773, 7.955], [8.337, 8.736, 5.637], [9.943, 7.449, 9.412], [4.711, 6.505, 7.286], [4.457, 2.15, 11.507], [7.852, 10.403, 7.552], [8.374, 9.856, 11.741], [9.651, 4.77, 6.181], [9.295, 4.494, 7.754], [0.65, 6.425, 9.15], [6.132, 10.405, 5.594], [3.072, 6.178, 5.351], [9.205, 5.014, 12.247], [4.128, 8.732, 5.821], [7.008, 7.414, 7.371], [8.808, 6.131, 5.847], [6.715, 4.896, 8.136], [2.352, 7.602, 7.417], [8.955, 9.806, 14.364], [8.712, 0.802, 5.196], [2.005, 8.006, 11.931], [2.51, 1.845, 7.506], [9.185, 0.74, 9.718], [6.869, 6.21, 12.033], [0.327, 3.906, 10.496], [7.861, 1.665, 24.58], [0.524, 5.597, 18.807], [5.722, 0.036, 20.738], [9.598, 8.782, 21.104], [3.913, 7.501, 14.105], [7.831, 3.416, 22.626], [-0.063, 2.725, 18.728], [7.45, 3.965, 19.513], [0.176, 8.651, 24.654], [6.95, 8.993, 20.305], [5.012, 0.168, 18.73], [1.139, 4.8, 16.878], [3.986, 5.154, 23.11], [7.865, 8.658, 24.59], [7.828, 10.405, 22.634], [-0.354, 6.554, 15.392], [5.105, 3.407, 22.814], [2.615, 1.658, 24.592], [7.834, 6.916, 22.625], [4.474, 8.701, 20.927], [-0.139, 6.91, 22.825], [2.475, 0.252, 15.597], [5.347, 4.029, 14.47], [-0.215, 4.845, 20.542], [2.617, 8.649, 24.58], [6.575, 6.907, 24.206], [4.575, 1.712, 21.141], [9.241, 5.162, 23.112], [2.502, 1.893, 17.043], [1.876, 8.965, 20.351], [6.57, 3.411, 24.206], [2.582, 6.887, 22.632], [8.571, 3.142, 18.116], [0.468, 10.269, 20.783], [9.241, 8.657, 23.123], [2.576, 10.41, 22.636], [2.576, 3.398, 22.626], [2.615, 5.145, 24.586], [9.242, 1.659, 23.118], [0.174, 1.66, 24.649], [0.172, 5.16, 24.644], [6.573, 10.409, 24.214], [6.002, 7.177, 20.672], [4.997, 5.141, 20.842], [-0.147, 3.409, 22.828], [1.326, 10.405, 24.224], [5.426, 8.655, 24.638], [-0.146, 10.407, 22.84], [6.124, 3.203, 20.789], [3.81, 5.15, 18.996], [5.42, 5.158, 24.636], [4.967, 1.822, 16.297], [7.862, 5.166, 24.577], [0.797, 3.095, 20.708], [3.154, 8.503, 19.063], [8.094, 5.036, 14.93], [2.131, 4.191, 19.547], [1.325, 6.901, 24.217], [1.053, 1.091, 18.094], [0.435, 0.417, 16.225], [3.984, 1.659, 23.116], [7.634, 6.704, 19.638], [5.422, 1.664, 24.639], [2.4, 6.652, 18.801], [4.98, 7.019, 18.952], [3.993, 8.653, 23.114], [8.739, 8.44, 19.295], [5.1, 10.408, 22.83], [2.206, 1.748, 14.457], [1.325, 3.405, 24.215], [5.107, 6.904, 22.816], [-0.171, 7.393, 18.576], [5.016, 3.05, 18.954], [-0.569, 1.635, 21.156], [9.345, 3.042, 16.092], [5.635, 1.683, 17.895], [-0.331, 4.802, 15.729], [10.047, 8.735, 16.24], [0.603, 4.059, 14.418], [6.956, 3.624, 15.062], [1.526, 9.441, 14.218], [9.211, 5.065, 17.624], [6.918, 6.203, 17.482], [4.368, 9.976, 15.223], [7.407, 1.4, 17.749], [10.068, 1.588, 14.117], [6.581, 8.877, 13.434], [7.529, 2.141, 14.34], [3.04, 3.668, 15.56], [6.796, 3.698, 16.903], [-0.373, 10.178, 18.904], [8.118, 8.331, 17.385], [5.834, 7.657, 16.021], [4.254, 4.919, 17.169], [6.998, 1.473, 20.386], [2.391, 9.675, 17.612], [5.191, 8.501, 14.634], [1.702, 1.29, 20.01]]}, "notes_on_the_results": {"known_limit": "Where our DFT code holds a lanthanide's 4f shell in the core, it uses pslibrary's PAW files with an added f projector. That projector was set by agreement with VASP, so a repeat in VASP isn't wholly independent. "}, "run_times": ["melt and quench of 2 cells with the learned potential PET-MAD, 64 runs (170 atoms): 2,576 to 5,684 s each on 4 vCPUs (AMD EPYC, Intel Xeon).", "r²SCAN relaxation in our DFT code, 128 runs (170 atoms): 158 to 1,750 s each on 16 vCPUs (AMD EPYC, Intel Xeon).", "HSE06 single point in our DFT code, 4 runs (170 atoms): 580 to 999 s each on 16 vCPUs (AMD EPYC, Intel Xeon)."]}